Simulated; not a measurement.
{"material": "amorphous Ge₂₅Si₆Se₆₉", "family": "chalcogenide glasses", "design": {"Ge": 25, "As": 0, "Sb": 0, "Si": 6, "Ga": 0, "chalcogens": {"Se": 100}}, "nominal_atomic_percent": {"Ge": 25, "Si": 6, "Se": 69.0}, "method": "A learned potential (a NEP fitted to r²SCAN-D3) cooled 16 melts of about 400 atoms from 1400 K at 0.5 K/ps in LAMMPS. The melts were cooled under 0.1 GPa, which was then released. The densities and neighbours are the potential's, at 300 K, over the 16 that stayed amorphous. The mean coordination counts an atom's neighbours, which lie within 1.18 times the sum of the covalent radii. The neighbours are counted in the same way. The rest are means over small cells, which the potential quenched faster. r²SCAN-D3 in the DFT code relaxed the atoms without spin, in a cell whose volume the potential had set, and HSE06 was run on the result. A gap lies between a cell's highest filled and lowest empty levels at Γ. The gap without tail states leaves about four orbitals per hundred atoms out of each band. The formation energy is from the elements' crystals, with no correction. The quench is many orders of magnitude faster than any real melt's, and the glass has no hydrogen or pores, so a deposited film may be denser or lighter. This composition may crystallise or unmix when it is really melted. In tests r²SCAN-D3 lowered the potential's resting cells by 20 to 75 meV/atom, so the potential's structures are approximate.", "check_against_measurements": {"summary": "This method's density was compared with 44 bulk chalcogenide glasses. It was 5% low on average and 12% low at worst, and a change between any two was off by 4.4% (root mean square). Between like glasses of one series it did no better than keeping the volume of an atom constant. The error follows the composition, for a reason that is unchecked. Ge–As–Se glasses with at most 25% Ge and at least 60% Se were 6 to 10% too light and GeS₂ 12%, while selenides with 33 to 40% Ge were within 2%, glasses with Ga within about 3%, and tellurides 0 to 5% too light. The number density is the same quantity over the known mean mass, so it has the same errors. No deposited film was compared, and nor was any gap, formation energy or coordination number.", "properties": {"density": {"bar": "met", "least_change_taken_as_resolved": "13%"}, "number density": {"bar": "met", "least_change_taken_as_resolved": "13%"}}}, "density_g_per_cm3": {"mean": 3.729, "standard_error": 0.014}, "atoms_per_nm3": {"mean": 30.213, "standard_error": 0.112}, "mean_coordination": {"mean": 2.623, "standard_error": 0.002}, "formation_energy_ev_per_atom": {"mean": -0.217, "standard_error": 0.004}, "r2scan_gap_ev": {"mean": 1.17, "standard_error": 0.091}, "r2scan_gap_without_tail_states_ev": {"mean": 1.826, "standard_error": 0.052}, "hse06_gap_ev": {"mean": 1.704, "standard_error": 0.095}, "hse06_gap_without_tail_states_ev": {"mean": 2.417, "standard_error": 0.063}, "each_glass_density_g_per_cm3": [3.693, 3.681, 3.713, 3.75, 3.605, 3.758, 3.831, 3.718, 3.75, 3.763, 3.73, 3.802, 3.646, 3.759, 3.741, 3.728], "neighbours": {"Ge": {"Ge": {"number": 0.011, "distance_angstrom": 2.511}, "Si": {"number": 0.001, "distance_angstrom": 2.395}, "Se": {"number": 3.96, "distance_angstrom": 2.392}}, "Si": {"Ge": {"number": 0.003, "distance_angstrom": 2.395}, "Se": {"number": 3.997, "distance_angstrom": 2.294}}, "Se": {"Ge": {"number": 1.435, "distance_angstrom": 2.392}, "Si": {"number": 0.348, "distance_angstrom": 2.294}, "Se": {"number": 0.232, "distance_angstrom": 2.375}}}, "small_cells": {"asked": 6, "relaxed": 6, "with_hse06": 6, "whose_relaxation_ended_early": 0, "with_crystalline_order": 0}, "run_times": ["a learned potential's quench at 0.5 K/ps in LAMMPS, 4 melts to a run, 4 runs (400 atoms): 5,611 to 8,355 s each on 4 vCPUs (AMD EPYC).", "a learned potential's quench of 6 small cells in LAMMPS (80 atoms): 217 s on 4 vCPUs (AMD EPYC).", "r²SCAN-D3 relaxation, 6 runs (79 to 81 atoms): 85 to 638 s each on 16 vCPUs (AMD EPYC, Intel Xeon).", "r²SCAN-D3 single point, 6 runs (79 to 81 atoms): 10 to 27 s each on 16 vCPUs (AMD EPYC, Intel Xeon).", "HSE06 single point, 6 runs (79 to 81 atoms): 30 to 48 s each on 16 vCPUs (AMD EPYC, Intel Xeon)."]}